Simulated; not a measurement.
{"stack_from_the_bottom_up": "NiAl(110) | about 7.5 S atoms per nm² | NiAl(110)", "subject": "The electrical resistance and the adhesion of a join that holds foreign atoms, such as an etch, a precursor or the air leaves, as at the floor of a via in a chip's wiring.", "series": ["Conductors on both sides of about 7.5 S atoms per nm² (what changes is the conductor)", "About 7.5 foreign atoms per nm² between two crystals of NiAl(110) (what changes is their element)"], "method": {"structure": "Plane-wave PAW r²SCAN in our DFT code, at 0 K, with a smooth cutoff centred on 480 eV and no spin–orbit coupling. The slab has 108 atoms and 58 Å², with vacuum beyond it and a dipole correction. Its crystals share one plane lattice, at which each bulk was relaxed along the normal. Each lead's outer planes keep that bulk's spacing, and the upper ones move as one block. The rest was relaxed with 12 k-points in the plane and 0.2 eV of Gaussian smearing, without spin.", "search": "The learned potentials PET-MAD-XS and PET-MAD proposed forms, in 1,080 relaxations and short anneals. Those varied each crystal's translation and twin, the foreign atoms' places, those of a compound's unlike atoms, and the number of each lead's atoms at its face (by whole formula units), which come from or go to its bulk. 2 of 4 independent searches ended within 0.01 J/m² of PET-MAD's lowest. r²SCAN relaxed 12 forms, and the lowest that kept both leads' crystals whole is given, whose start PET-MAD had put 0.03 J/m² over its own. The faces, their orientation and the repeat were chosen, and the foreign atoms were kept at the join and from forming a gas's molecules, so their loss wasn't tried.", "resistance": "Landauer transmission at zero bias between two semi-infinite perfect crystals, from plane-wave PAW DFT in our DFT code, in r²SCAN, PBEsol and LAK (the meta-GGA of Lebeda, Aschebrock and Kümmel), all on one structure. The junction's potential comes from a slab of 208 atoms, with about 15 Å or more of each crystal, k-points that span 38 Å or more, a Gaussian smearing of 0.1 eV and no search for lower electronic states. Each crystal's potential comes from a bulk run of its own. The plane waves fade out smoothly around 480 eV in r²SCAN, 360 eV in PBEsol and 570 eV in LAK. The conductance per area, G, is averaged over the electrons' energies at 300 K, with the atoms at rest, and is summed over 86 inequivalent k-points in r²SCAN, on a fixed mesh of 14×12. With G₁ and G₂ the perfect crystals' ballistic conductances, the specific resistance is 1/G − (1/G₁ + 1/G₂)/2, a formula that takes the arriving electrons' directions to be randomised. 1 fΩ m² is 10⁻¹⁵ Ω m².", "adhesion": "The work of separation is the least that was found for a cut at the join, with the foreign atoms free to take any place on either face, so a fast crack may need more. The leads' atoms only relax after each such move, though that can rebuild a face. None comes from or goes to the bulk on parting, so the faces keep any vacancies of the join. The potentials relaxed 751 partings, and r²SCAN their best 6. Those came from two independent searches, whose works agreed within 0.01 J/m². They tried other places for the foreign atoms only in cuts that ran among them or within about a plane of the nearest, though then from any depth, and only relaxed the other cuts. Each half keeps the stack's plane lattice, and was shaken and relaxed by r²SCAN, with no other search for reconstructions. The energies are single points with 30 k-points and 0.15 eV of smearing, extrapolated to none, each with a search for lower electronic states, which tries other magnetic orders in r²SCAN only. PBEsol and RPBE use r²SCAN's structures, scaled evenly to their own mean volume of the two leads."}, "checks_and_errors": {"resistance": "This method missed its lab check. On sharp joins of 27 pairs of elemental metals, the main method differed from the resistances measured in cold, mostly sputtered multilayers by a factor of 1.8 on average, with 16 too high, and several off by over threefold. A magnet counted by a quarter of the sum of its two spins' resistances. Without the 4 pairs that mix most in those samples the mean factor was 1.6. Where two pairs' measurements differ by over 75%, it ordered them rightly 83% of the time. Through a layer of h-BN it was many orders of magnitude under the one measurement, whose transferred sheet may not have been in clean contact. We found no usable measurement for a conducting liner, a residue or a compound's join. As a second code, SIESTA with TBtrans repeated 88 of our smaller junctions in PBEsol, on the same structures and by the same formula. Of those, 53 had a liner or residue, and 81 were drawn at random. It gave no result on 2 more. It hadn't finished 2 more. Our DFT code's whole resistance differed from SIESTA's by a median 1.9%, and by at most 17%.", "adhesion": "Works of adhesion missed our lab check, on 12 similar pairs, nearly all with Cu. Clean cells at 0 K differed from the measurements, most of which were made hot, by 99% of their size on average (10 too high).", "our_tests_of_these_stacks": "In 12 stacks, longer leads with refined k-points moved the resistance by under 4%, but by 9% through graphene. In eight, denser k-points moved the work by under 1%. The structure is far less sure. Nearly tied forms have differed twofold in resistance. In ten such joins a repeat of 1.6 to 2 times the area, with nearly the same amount, changed the resistance by a median 11% and by up to 33%. It changed the work by a median 11% and by up to 43%, except that the weakest join's doubled. Those changes include any misses of the searches. In 12 drawn at random, a search of twice the effort from another seed ended over 0.01 J/m² lower twice and higher twice, by up to 0.09 J/m² (about 4% of a typical work). ", "limits": "A join with foreign atoms is in the lowest form that was found with the conductors' faces free to rearrange, and not as a process would leave it. Leads of one conductor are aligned or twinned, so their clean join has no ordinary grain boundary and little or no resistance, whereas two conductors' has its own. The repeat is too small for wide islands. Semilocal functionals can make an oxide or a halide conduct too well."}, "layers_in_r²SCAN": {"lower NiAl": {"crystal": "CsCl type", "surface_cells": 5, "principal_strains_in_the_plane_percent": [0.0, 0.0], "strain_along_the_normal_percent": 0.0}, "S": {"atoms": {"S": 4}, "atoms_per_nm2": 6.9, "range_of_their_heights_A": 0.83}, "upper NiAl": {"crystal": "CsCl type", "surface_cells": 5, "principal_strains_in_the_plane_percent": [0.0, 0.0], "strain_along_the_normal_percent": 0.0, "least_angle_between_its_closest_rows_and_those_of_the_crystal_below_deg": 0}, "the_conductor's_atoms_at_the_join_beyond_two_perfect_faces": 4}, "resistance": {"by_method": {"r²SCAN": {"specific_resistance_fOhm_m2": 1.2, "conductance_per_fOhm_m2": 0.4604, "perfect_crystal's_ballistic_conductance_per_fOhm_m2": 1.03, "percent_of_channels_reflected": 55.2, "change_in_the_resistance_on_every_other_k_point_percent": 0.2}, "PBEsol": {"specific_resistance_fOhm_m2": 1.1, "conductance_per_fOhm_m2": 0.4833, "perfect_crystal's_ballistic_conductance_per_fOhm_m2": 1.03, "percent_of_channels_reflected": 53.1, "change_in_the_resistance_on_every_other_k_point_percent": 0.3}, "LAK": {"specific_resistance_fOhm_m2": 1.27, "conductance_per_fOhm_m2": 0.4445, "perfect_crystal's_ballistic_conductance_per_fOhm_m2": 1.02, "percent_of_channels_reflected": 56.6, "change_in_the_resistance_on_every_other_k_point_percent": 0.4}}, "range_across_methods_as_percent_of_their_mean": 14.6, "what_it_adds_to_a_via_of_10_by_10_nm_in_r²SCAN_ohm": 12.0}, "adhesion": {"the weakest cut": {"work_of_separation_J_m2": {"r²SCAN": 1.09, "PBEsol": 1.38, "RPBE": 0.65}, "S_atoms_on_each_half": {"lower": 1, "upper": 3}, "outer_layers_of_each_relaxed_half_ending_at_its_face": {"lower": "5 Al + 5 Ni / 5 Al + 5 Ni / 1 S", "upper": "5 Al + 5 Ni / 2 Al + 2 Ni + 2 S (over 0.8 Å) / 1 S"}, "work_functions_of_the_parted_faces_in_r²SCAN_eV": {"lower half": 4.95, "upper half": 5.01}}}, "other_low_forms": [{"r²SCAN_energy_over_the_given_form_J_m2": 0.006, "the_conductor's_atoms_at_the_join_beyond_two_perfect_faces": 2, "r²SCAN_specific_resistance_fOhm_m2": 1.39}, {"r²SCAN_energy_over_the_given_form_J_m2": 0.022, "the_conductor's_atoms_at_the_join_beyond_two_perfect_faces": 0, "r²SCAN_specific_resistance_fOhm_m2": 1.37}], "with_copper_for_comparison": {"Cu(111) | about 7.5 S atoms per nm² | Cu(111)": {"specific_resistance_fOhm_m2": {"r²SCAN": 0.894, "PBEsol": 0.839, "LAK": 0.945}, "work_of_separation_J_m2": {"r²SCAN": 1.08, "PBEsol": 1.36, "RPBE": 0.44}, "notes": ["On parting, 6 Cu of the leads moved by over 1 Å (up to 2.5), and the work includes whatever that rebuilding gains."]}}, "bonds_and_charges_in_r²SCAN": {"S": {"its_atoms": {"S": {"atoms": 4, "mean_bader_charge_e": -1.24}}, "their_neighbours": {"S-Al": {"shortest_A": 2.34, "within_2.71_A": {"for_each_atom": 2.8, "mean_A": 2.48}}, "S-S": {"shortest_A": 3.31}, "S-Ni": {"shortest_A": 2.2, "within_2.82_A": {"for_each_atom": 2.8, "mean_A": 2.35}}}, "the_leads'_atoms_within_its_range_of_heights": {"Al": {"atoms": 2, "mean_bader_charge_e": 1.87}, "Ni": {"atoms": 2, "mean_bader_charge_e": -0.83}}, "the_leads'_atoms_that_it_touches_beyond_that_range": {"Al": {"atoms": 8, "mean_bader_charge_e": 1.87}, "Ni": {"atoms": 7, "mean_bader_charge_e": -1.52}}}, "the leads' deeper relaxed planes": {"lower NiAl": {"Al": {"atoms": 10, "mean_bader_charge_e": 1.96}, "Ni": {"atoms": 10, "mean_bader_charge_e": -1.91}}, "upper NiAl": {"Ni": {"atoms": 10, "mean_bader_charge_e": -1.93}, "Al": {"atoms": 10, "mean_bader_charge_e": 1.95}}}, "net_bader_charge_e_per_nm2": {"S": -8.6}}, "notes": ["From the bottom up, the repeat's layers of atoms around the S are 5 Al + 5 Ni / 5 Al + 5 Ni / 4 S + 2 Al + 2 Ni (over 0.8 Å) / 5 Al + 5 Ni / 5 Al + 5 Ni, with 2.0, 2.2, 2.1 and 2.0 Å between their mean heights. The plane there that the fewest bonds between the leads' atoms cross has 25% as many as in the lower crystal, counting a bond as fading from 2.55 to 2.85 Å."], "structure": {"about": "The relaxed slab. Its first 20 atoms and its next 20 are perfect crystal, which the lower and the upper lead continue.", "cell_A": [[7.0148, 0.0, 0.0], [2.3382, 8.267, 0.0], [0.0, 0.0, 34.0]], "atoms_A": [["Al", 7.015, 2.48, 8.525], ["Al", 2.338, 5.787, 8.525], ["Al", 2.338, 0.827, 8.525], ["Al", 4.676, 4.133, 8.525], ["Al", 7.015, 7.44, 8.525], ["Ni", 4.676, 1.653, 8.525], ["Ni", 7.015, 4.96, 8.525], ["Ni", 0.0, 0.0, 8.525], ["Ni", 2.338, 3.307, 8.525], ["Ni", 4.676, 6.614, 8.525], ["Al", 5.846, 0.827, 6.5], ["Al", 1.169, 4.133, 6.5], ["Al", 3.507, 7.44, 6.5], ["Al", 3.507, 2.48, 6.5], ["Al", 5.846, 5.787, 6.5], ["Ni", 3.507, 0.0, 6.5], ["Ni", 5.846, 3.307, 6.5], ["Ni", 8.184, 6.614, 6.5], ["Ni", 1.169, 1.653, 6.5], ["Ni", 3.507, 4.96, 6.5], ["Ni", 3.93, 7.874, 24.953], ["Ni", 3.93, 2.914, 24.953], ["Ni", 6.268, 6.221, 24.953], ["Ni", 6.268, 1.261, 24.953], ["Ni", 1.592, 4.568, 24.953], ["Al", 3.93, 0.434, 24.953], ["Al", 6.268, 3.741, 24.953], ["Al", 8.606, 7.048, 24.953], ["Al", 1.592, 2.087, 24.953], ["Al", 3.93, 5.394, 24.953], ["Ni", 2.761, 1.261, 26.978], ["Ni", 5.099, 4.568, 26.978], ["Ni", 7.437, 7.874, 26.978], ["Ni", 7.437, 2.914, 26.978], ["Ni", 2.761, 6.221, 26.978], ["Al", 5.099, 2.087, 26.978], ["Al", 7.437, 5.394, 26.978], ["Al", 0.423, 0.434, 26.978], ["Al", 2.761, 3.741, 26.978], ["Al", 5.099, 7.048, 26.978], ["Al", 3.499, 7.474, 14.561], ["Al", 3.494, 2.422, 14.583], ["Al", 5.884, 5.741, 14.578], ["Al", 5.833, 0.846, 14.566], ["Al", 1.16, 4.109, 14.595], ["Ni", 8.236, 6.628, 14.511], ["Ni", 1.122, 1.697, 14.524], ["Ni", 3.501, 4.931, 14.512], ["Ni", 5.844, 8.253, 14.522], ["Ni", 5.838, 3.317, 14.636], ["Al", 2.352, 5.776, 12.556], ["Al", 2.323, 0.813, 12.559], ["Al", 4.678, 4.103, 12.58], ["Al", 7.013, 7.424, 12.565], ["Al", 6.975, 2.486, 12.559], ["Ni", 7.033, 4.946, 12.594], ["Ni", 7.006, 0.015, 12.586], ["Ni", 2.311, 3.288, 12.569], ["Ni", 4.682, 6.582, 12.604], ["Ni", 4.65, 1.629, 12.562], ["Al", 1.167, 4.134, 10.543], ["Al", 3.51, 7.434, 10.552], ["Al", 3.503, 2.476, 10.544], ["Al", 5.848, 5.782, 10.555], ["Al", 5.844, 0.825, 10.544], ["Ni", 5.84, 3.308, 10.539], ["Ni", 8.188, 6.619, 10.548], ["Ni", 1.167, 1.654, 10.546], ["Ni", 3.515, 4.951, 10.546], ["Ni", 3.509, -0.005, 10.534], ["Ni", 7.491, 2.876, 18.891], ["Ni", 2.698, 6.253, 18.978], ["Ni", 2.813, 1.325, 18.835], ["Ni", 5.076, 4.568, 18.986], ["Ni", 7.435, 7.784, 18.911], ["Al", 2.789, 3.78, 18.936], ["Al", 5.068, 7.064, 18.813], ["Al", 5.131, 2.084, 18.958], ["Al", 7.414, 5.366, 18.928], ["Al", 0.47, 0.471, 18.816], ["Ni", 1.572, 4.564, 20.887], ["Ni", 3.923, 7.884, 20.865], ["Ni", 3.936, 2.905, 20.921], ["Ni", 6.236, 6.234, 20.866], ["Ni", 6.302, 1.236, 20.879], ["Al", 3.911, 5.406, 20.924], ["Al", 3.932, 0.43, 20.897], ["Al", 6.27, 3.732, 20.941], ["Al", 8.597, 7.051, 20.943], ["Al", 1.606, 2.086, 20.913], ["Ni", 2.755, 6.219, 22.949], ["Ni", 2.77, 1.264, 22.932], ["Ni", 5.089, 4.565, 22.948], ["Ni", 7.436, 7.882, 22.94], ["Ni", 7.444, 2.913, 22.942], ["Al", 5.095, 7.051, 22.917], ["Al", 5.11, 2.083, 22.931], ["Al", 7.425, 5.398, 22.924], ["Al", 0.431, 0.432, 22.928], ["Al", 2.756, 3.742, 22.932], ["S", 8.525, 7.782, 16.879], ["Al", 1.781, 2.266, 16.798], ["Ni", 4.175, 3.113, 16.907], ["Ni", 6.438, 1.819, 16.749], ["Al", 4.078, 0.66, 16.844], ["S", 5.019, 7.029, 16.33], ["S", 6.247, 3.972, 17.161], ["S", 2.547, 4.661, 16.532]]}, "run_times": ["r²SCAN relaxation of a bulk crystal, in our DFT code (2 atoms): 6 s on 8 vCPUs (AMD EPYC).", "r²SCAN relaxation of the bulk crystals on their common plane lattice, in our DFT code (2 atoms): 13 s on 16 vCPUs (AMD EPYC).", "search for the stack's forms with the learned potentials PET-MAD-XS and PET-MAD, 4 runs (104 to 106 atoms): 770 to 2,373 s each on 16 vCPUs (Intel Xeon).", "r²SCAN relaxation of the stack, in our DFT code, 12 runs (102 to 108 atoms): 107 to 483 s each on 16 vCPUs (AMD EPYC, Intel Xeon).", "r²SCAN single point of a strained bulk crystal, in our DFT code (2 atoms): 12 s on 16 vCPUs (AMD EPYC).", "r²SCAN single point, in our DFT code (108 atoms): 464 s on 32 vCPUs (AMD EPYC).", "r²SCAN single point, in our DFT code, 4 runs (51 to 106 atoms): 343 to 1,528 s each on 16 vCPUs (AMD EPYC, Intel Xeon).", "search for the weakest cut with the learned potentials PET-MAD-XS and PET-MAD, 2 runs (108 atoms): 222 to 241 s each on 16 vCPUs (AMD EPYC, Intel Xeon).", "r²SCAN relaxation of one of the parted halves, in our DFT code, 12 runs (50 to 58 atoms): 43 to 170 s each on 16 vCPUs (AMD EPYC, Intel Xeon).", "PBEsol relaxation of a bulk crystal, in our DFT code (2 atoms): 8 s on 8 vCPUs (AMD EPYC).", "PBEsol single point, in our DFT code, 2 runs (51 to 57 atoms): 200 to 253 s each on 16 vCPUs (Intel Xeon).", "RPBE relaxation of a bulk crystal, in our DFT code (2 atoms): 11 s on 8 vCPUs (AMD EPYC).", "RPBE single point, in our DFT code, 2 runs (51 to 57 atoms): 168 to 344 s each on 16 vCPUs (AMD EPYC, Intel Xeon).", "PBEsol single point, in our DFT code (108 atoms): 186 s on 32 vCPUs (AMD EPYC).", "RPBE single point, in our DFT code (108 atoms): 270 s on 32 vCPUs (AMD EPYC).", "r²SCAN transmission in our DFT code, 3 runs (204 to 208 atoms): 834 to 1,601 s each on 32 vCPUs (AMD EPYC, Intel Xeon).", "PBEsol transmission in our DFT code (208 atoms): 947 s on 32 vCPUs (Intel Xeon).", "LAK transmission in our DFT code (208 atoms): 2,031 s on 32 vCPUs (AMD EPYC 9755)."]}